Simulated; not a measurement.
{"formula": "Rb3Tl3CrCl8", "space_group": "C2/m", "property": "relaxed structure and formation energy", "method": {"name": "r²SCAN+U+rVV10 (U = 1 eV on Cr)", "program": "our DFT code", "known_error": "On oxides and halides with a U in our tests, it missed measured formation enthalpies by 0.03 eV per atom and volumes by 2% on average. Its competing phases and elements may have used any of our builds. Put on one zero, their energies agreed within 0.13 meV per atom in nine of ten, but about one magnetic run in fifty ended in another state."}, "notes": ["A learned potential took the relaxation's first steps, and DFT finished it. No distortion of lower symmetry was looked for, except any that an order of spins or orbitals brings, so the crystal may be unstable against one.", "The values with spin–orbit coupling rest on a further run, with no atom moved and the spins started along c. All the others leave it out. In our tests on six compounds, our DFT code and VASP differed by 0.01 eV per atom on average in the coupling's effect on the formation energy.", "The hull is built from a list of measured and predicted phases of these elements, in the same method. Most of those were relaxed by a learned potential and then loosely by DFT, which in a few left the potential's cell as it was.", "The energies of the metals with a U, and of O₂, F₂ and Cl₂, each have a shift that is fitted to measured formation enthalpies.", "A label such as Rb1 counts that element's sites, in the structure's order.", "The formation energy is relative to bcc Rb, hcp Tl, Cr's fitted energy and Cl₂'s fitted energy.", "Our list of phases has no other structure of this formula, so none was compared.", "In our tests on five chlorides and bromides, the gap in r²SCAN with a U was up to 1.5 eV too narrow.", "r²SCAN+U+rVV10 can choose the wrong magnetic order, or give one to a crystal that really has none.", "With a U, an order of the d orbitals can distort a crystal far more than it really does."], "caution": "Some of these results are doubtful; see the notes after them.", "values": {"formation_energy_eV_per_atom": -1.585, "energy_above_hull_meV_per_atom": 65, "band_gap_eV": 1.58, "gap_is_direct": false, "least_direct_gap_eV": 1.62, "density_g_per_cm3": 3.91, "volume_Å3_per_atom": 34.12, "magnetic_order": "ferromagnetic", "kind_of_order_is_decided_in_this_method": false, "net_moment_μB_per_formula_unit": 4.0, "formation_energy_with_spin_orbit_eV_per_atom": -1.549, "band_gap_with_spin_orbit_eV": 1.56, "dimensions_of_bonding": 3, "is_polar": false, "nearest_neighbours_Å": {"Cr–Cl": 2.44, "Tl–Cl": 3.15, "Rb–Cl": 3.19}, "neighbours": {"Rb1": "6 Cl (2 at 3.20 and 4 at 3.28 Å)", "Rb2": "6 Cl (2 at 3.19, 2 at 3.22 and 2 at 3.28 Å) [RbCl₆ octahedron, angles 72 to 108°]", "Tl1 and Tl2": "6 Cl at 3.15 to 3.25 Å", "Cr": "6 Cl (4 at 2.44 and 2 at 2.90 Å) [CrCl₆ octahedron, uneven bonds]", "Cl1": "1 Cr at 2.90 Å, 2 Tl at 3.15 Å and 2 Rb at 3.22 Å", "Cl2": "3 Tl at 3.16 Å and 3 Rb (2 at 3.19 and 1 at 3.20 Å)", "Cl3": "1 Cr at 2.44 Å, 2 Tl at 3.23 and 3.25 Å and 2 Rb at 3.28 Å"}, "lowest_mixture_of_other_formulas": [{"formula": "Rb2CrCl4", "space_group": "Cmce", "share_of_atoms": 0.467, "formation_energy_eV_per_atom": -1.907, "structure_is_from": "the Materials Project"}, {"formula": "TlCl", "space_group": "Pm-3m", "share_of_atoms": 0.4, "formation_energy_eV_per_atom": -1.158, "structure_is_from": "the Materials Project"}, {"formula": "RbCl", "space_group": "Pm-3m", "share_of_atoms": 0.133, "formation_energy_eV_per_atom": -2.226, "structure_is_from": "the Materials Project"}], "energy_above_that_mixture_meV_per_atom": 65}, "structure": {"cell": {"a": 15.518, "b": 8.913, "c": 9.031, "beta": 124.97}, "sites": [["Rb", "2a", 0, 0, 0], ["Rb", "4e", 0.25, 0.25, 0], ["Tl", "2d", 0, 0.5, 0.5], ["Tl", "4f", 0.25, 0.25, 0.5], ["Cr", "2c", 0, 0, 0.5], ["Cl", "4i", 0.2278, 0, 0.7231], ["Cl", "4i", 0.2519, 0, 0.254], ["Cl", "8j", 0.0008, 0.1939, 0.3095]], "relaxed_in": "r²SCAN+U+rVV10 (U = 1 eV on Cr)", "before_relaxation": {"source": "a calculated one from the Alexandria database", "space_group": "R-3m", "cell": {"a": 9.134, "c": 22.437}, "sites": [["Rb", "9d", 0.5, 0, 0.5], ["Tl", "9e", 0.5, 0, 0], ["Cr", "3a", 0, 0, 0], ["Cl", "6c", 0, 0, 0.2515], ["Cl", "18h", 0.1332, 0.8668, 0.0651]]}}, "notes_on_the_results": {"notes": ["Another state ties with parallel spins, which are shown by convention.", "The crystal's relaxation began in space group R-3m with 15 atoms in the primitive cell, and didn't keep that symmetry.", "Through its 6 Cl, each Tl shares edges with 4 Tl and 2 Cr. Through its 6 Cl, Cr shares edges with 6 Tl. That count leaves out Rb.", "The RbCl in the mixture lies 5 meV per atom below its usual form, which is in space group Fm-3m (COD 9009736).", "The magnetic order is undecided, since the lowest states are too close to rank with confidence. The spins lie 8.9 Å or more apart and hardly couple, so they would be paramagnetic at all but the lowest temperatures.", "The gap depends on the order: in r²SCAN+U+rVV10 and on the same k-points, another state, with opposed spins and no net moment, has a gap that is 0.11 eV wider.", "Occupations of the d shells' natural orbitals, out of 1 for each spin, with U = 1 eV on Cr: Cr, majority 0.99 × 3, 0.98, 0.26 and minority 0.16, 0.08, 0.05, 0.03 × 2.", "The electrons with a U may settle in several states, and this is the lowest that a search found in this cell. The orbitals with a U have less symmetry than the starting structure, and the atoms were free to follow.", "The band gap is indirect, from Γ to a point near k = (0.99, 0.49, −0.5). Both edges of the gap belong to the majority spin. The least direct gap within one spin lies at a point near k = (0.01, 0.47, −0.48). Here k is in the reciprocal axes of the conventional cell."]}, "run_times": {"relaxation_and_ground_state": ["The learned potential PET-OMat, first guess at the structure, which DFT may not use (15 atoms): 7 s on 4 vCPUs (Intel Xeon).", "Our DFT code, r²SCAN+U+rVV10 single point (15 atoms, 16 k-points, spin-polarised): 93 s on 4 vCPUs (Intel Xeon).", "Our DFT code, r²SCAN+U+rVV10 search for the lowest filling of the orbitals, 3 runs (15 atoms, 9 k-points, spin-polarised, light settings): 48 s to 7.2 min each on 4 vCPUs (Intel Xeon), summing to 10 min.", "Our DFT code, r²SCAN+U+rVV10 single point, 7 runs (15 atoms, 16 k-points, spin-polarised): from 21 s (light settings) to 44 s on 4 vCPUs (Intel Xeon), summing to 4.0 min.", "Our DFT code, r²SCAN+U+rVV10 single point, 11 runs (spin-polarised): from 5 s (15 atoms, 3×3×3 k-mesh) to 26 s (30 atoms, 18 k-points, light settings) on 16 vCPUs, summing to 2.8 min.", "Our DFT code, r²SCAN+U+rVV10 relaxation, 6 runs (spin-polarised): from 13 s (15 atoms, 3×3×3 k-mesh, 7 steps) to 70 s (30 atoms, 54 k-points, 2 steps) on 16 vCPUs, summing to 3.6 min.", "Our DFT code, r²SCAN+U+rVV10 single point with band energies, 4 runs (15 atoms, spin-polarised): from 20 s (16 k-points, bands at 18 k-points) to 46 s (108 k-points, bands at 68 k-points) on 16 vCPUs (Intel Xeon), summing to 2.1 min.", "Our DFT code, r²SCAN+U+rVV10+SOC single point with band energies (15 atoms, 16 k-points, bands at 18 k-points): 61 s on 16 vCPUs (Intel Xeon).", "Together these used 3.6 vCPU-hours."]}}